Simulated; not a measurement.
{"formula": "SrPd4Al8", "space_group": "I4/mmm", "property": "electric field gradients and quadrupole couplings", "method": {"name": "r²SCAN", "program": "our DFT code", "known_error": "In our tests on 74 crystals, 83 quadrupole couplings of various elements lay typically 10% from the measured ones, and within 25% four times in five, though small ones can be far off."}, "notes": ["The gradients are for atoms at rest. Vzz is the tensor's principal value of largest size. A coupling is the size of eQVzz/h, for the isotope's tabulated quadrupole moment Q (Stone, IAEA, INDC(NDS)-0833, 2021). A site's number counts its element's sites in the structure's order.", "The gradient at Pd is what is left of large parts that cancel. In our repeats of gradients over 0.3 × 10²¹ V/m² that passed our other checks, our DFT code's and VASP's sizes differed by over a quarter at 3 of 36 sites of Pd and 12 of 55 of Pt."], "caution": "Some of these results are doubtful; see the notes after them.", "structure": {"cell": {"a": 8.9, "c": 5.418}, "sites": [["Sr", "2a", 0, 0, 0], ["Pd", "8f", 0.25, 0.25, 0.25], ["Al", "8i", 0.3507, 0, 0], ["Al", "8j", 0.2736, 0.5, 0]], "relaxed_in": "r²SCAN", "starting_structure": "a calculated one from the Alexandria database"}, "values": {"sites": {"Sr": {"Vzz_1e21_V_per_m2": 2.38, "asymmetry": 0.0, "isotope": "87Sr", "quadrupole_coupling_size_MHz": 17.6, "highest_NQR_line_MHz": 2.93}, "Pd": {"Vzz_1e21_V_per_m2": -5.33, "asymmetry": 0.2, "isotope": "105Pd", "quadrupole_coupling_size_MHz": 85.1, "highest_NQR_line_MHz": 25.3}, "Al1": {"Vzz_1e21_V_per_m2": 2.5, "asymmetry": 0.33, "Vzz_axis": "along c", "isotope": "27Al", "quadrupole_coupling_size_MHz": 8.86, "highest_NQR_line_MHz": 2.6}, "Al2": {"Vzz_1e21_V_per_m2": 1.71, "asymmetry": 0.9, "Vzz_axis": "at right angles to c", "isotope": "27Al", "quadrupole_coupling_size_MHz": 6.07, "highest_NQR_line_MHz": 1.63}}}, "ground_state": {"method": "r²SCAN", "program": "our DFT code", "energy_above_hull_meV_per_atom": 38, "magnetic_order": "none"}, "notes_on_the_results": {"notes": ["By Löwdin's projections, Al1's p orbital along the axis of Vzz holds 0.62 electrons, and the two across it 0.78 each on average; Al2's p orbital along the axis of Vzz holds 0.67 electrons, and the two across it 0.78 each on average. These counts move charge from anions to cations, so they compare only between sites with like neighbours, and to about 0.03 electron. In our tests an imbalance of under 0.2 electron followed the gradient poorly.", "At Sr and Pd, a coarser mesh of k-points may change the gradient by up to a quarter, or by 0.04 × 10²¹ V/m² where it is small.", "Where the asymmetry is near 1, Vzz's sign and axis say little."]}, "run_times": {"this_property": ["Our DFT code, r²SCAN single point with electric field gradients (13 atoms, 864 k-points): 7 s on 16 vCPUs (AMD EPYC).", "Our DFT code, r²SCAN single point with electric field gradients (13 atoms, 384 k-points): 16 s on 4 vCPUs (AMD EPYC).", "Our DFT code, r²SCAN single point (13 atoms, 384 k-points): 20 s on 4 vCPUs (AMD EPYC).", "Together these used 4.3 vCPU-minutes."]}}